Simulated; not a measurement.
{"film": "Ru", "face": "Ru(10-15)", "precursor": "Ru(dmpd)2", "co_reactants": ["H2"], "abbreviations": {"dmpd": "2,4-dimethylpentadienyl, C7H11", "Hdmpd": "2,4-dimethyl-1,3-pentadiene, C7H12"}, "about": "A calculated cycle of thermal atomic layer deposition (ALD), in growth on one face of the film itself, so it says nothing of nucleation on another material. Its values are calculated, and use a measurement only where they say so. The precursor and the process may never have been tried, and volatility wasn't calculated. * marks an adsorbed species, (g) a gas and (s) a solid. Formulas show which atoms are joined, and no multiple bonds.", "caveat": "In rev-vdW-DF2's tests of this slab with Cl, CO and an adatom, a finer k-mesh than the energies' moved an energy of adsorption by up to 0.01 eV (0.6%), a wider cell (where the site was the same) by 0.01 eV (0.6%), and more held layers by 0.13 eV (7.0%), where the percentages are of those energies' mean size.", "series": ["Thermal ALD on Ru(10-15) with H2, in which the metal's precursor changes", "Thermal ALD on Ru(10-15) from Ru(dmpd)2, in which the co-reactant changes", "Thermal ALD from Ru(dmpd)2 and H2, in which the film or its face changes"], "conditions": "Ru(dmpd)2 at 10 Pa for 2 s, then H2 at 100 Pa for 10 s, each followed by 5 s in vacuum.", "method": {"slab": "The slab was cut from the crystal at rev-vdW-DF2's lattice (a = 2.711, c = 4.276 Å), and is 7.2 Å thick, with its lowest 50% of atoms held. It has narrow (0001) terraces, between steps of both close-packed sorts.", "dft": "Plane-wave PAW DFT in our DFT code. Each adsorbed fragment and each step was calculated alone on a slab about 11 to 14 Å wide. Learned potentials proposed poses and paths, and rev-vdW-DF2 gave the structures and the adsorbates' harmonic vibrations. r²SCAN+rVV10, optB88-vdW and RPBE are single points on those. optB88-vdW is close kin to rev-vdW-DF2, so their agreement shows little. RPBE has no dispersion, and can leave a molecule unbound on those structures, which acts as a false barrier to its landing, so its kinetics means little for bulky precursors.", "network": "The steps were listed by rule: the loss of each ligand, the scissions of small fragments, chosen transfers of H and of ligands, and the ways to volatile products. A step outside that list may be faster. A metal complex or silane that any of our cycles doses is taken only in the pose in which it lands, even where a step makes it on the face. Some have a form that is lower by 0.2 to about 2 eV, so such a step can be far too slow. A larger ligand breaks down only by the one or two routes that a rough search with the learned potential PET-MAD found easiest, and takes H in one order. That choice matters: for one Ru precursor, adding other cycles' carbon fragments cut the growth 7 to 600 times, and the precursor's own deposition thousands of times.", "rates": "Harmonic transition-state theory, on the adsorbates' own modes less a saddle's lowest, with those under 50 cm⁻¹ raised to that, and ideal gases with their full entropy. There's no tunnelling, and equivalent paths count once. Diffusion and a molecule's landing in its adsorbed state are assumed to have no barrier. An atom joins or leaves a solid, with no barrier, as a bare adatom. On a flat face a lone one usually lies well above the solid, so the last ligand may leave more easily at a real step or island. A metal atom can also do so with one of the face's O, as at a kink, and in a further run with one halogen. Either can give etching, which may or may not be real. Where DFT's layers of a compound film's own elements, or of Al or Zn, gather into islands, atoms also pass straight between those and the solids, which can speed etching as well as growth, though a step's values are a lone adatom's. Other atoms first have to leave theirs.", "simulation": "Our own mean-field rate equations, with 15 sites a nm² and nothing fitted to measurements, ran from the clean face for up to 100 cycles. Residues can go on building up for thousands, so even a growth that isn't marked as still changing may later fall, or stop. By-products never return, one with a metal, Si or B but no C or H leaves no faster than its vapour pressure in that functional allows (where it isn't also a reactant, and the calculated solids and 100 Pa of O2 can make it up; RPBE's is often many powers of ten above the others', and can give false etching), and the face keeps its structure. In a cycle, residues stay on top and block the face, and a solid that their chemical potentials favour is only noted. The precursor was also run by itself, on the steps that all its cycles on this face share, and once more with its metal's carbides, nitrides, oxides and phosphides free to grow and one atomic layer of the film within reach. Any carbon of its own can also become graphite, with no barrier, in a third such run, and in no other. In those three its own O, and its N except on a nitride, are crowded as its other fragments are. No other solid has a surface of its own, so the model can miss the growth of an oxide that ends a real window. The cycles ended sooner only where they repeated exactly, or were very slow to integrate. Any others are marked as still changing if their deposit varied by over 5% plus 0.005 atoms a nm² in the last 30, unless they swing. A swing's mean can depend on the time steps. Bare foreign adatoms that are under 1e-20 a site name no solid, unless the face also holds islands of them, or bare carbon chains.", "crowding": "A fragment's binding weakens as in DFT's layers of it, or of one with the same two or more atoms other than H, and steeply beyond the densest, which a small cell can make too sharp for a large ligand. Any other, and NH3, is raised by the layer's spreading pressure times its van der Waals footprint, and if it's volatile by at most its binding. Any attraction in DFT's layers is left out, unless single atoms gather into islands. A gas with a calculated vapour pressure counts as volatile above 1e-4 Pa, a sharp switch that can itself start or stop the growth. Only this cycle's own layers lend their curves, so another cycle on this face may crowd the same fragment differently. A molecule that may lie on top of the layer takes almost no room, so one that evaporates slowly can pile up past a layer. A metal complex's saddle is raised as its reactants are, and any other by the mean of its two sides. There are no hydrogen bonds between unlike species, so NH3 and H2O are hindered too much. In 5678 of our rev-vdW-DF2 calculations of a fragment or a saddle in a layer of another, made after this rule was chosen, the mean rise was 0.52 eV, and 0.80 eV by this rule, whose mean error was 0.50 eV (77% of the rises' mean size). 40% of those layers were of O, CO, Cl or F, and 75% on pure metals. A full layer can jam, since a step's products need their whole size in it, which can give a false lack of growth. Growth can be very sensitive to those sizes: making one residue 7% smaller cut one cycle's a hundredfold, and giving fragments that differ only in H their own sizes, in place of one, moved some onsets by over 200 K, in several functionals alike. The model also assumes that H crowds only H, that bare metal atoms crowd only each other, that a co-reactant's own O, N, halogen, Si, B, Al or Zn species crowd only each other (but for O beside a halide or oxide precursor), and that all the rest crowd each other. In DFT's layers those groups do crowd each other. The assumption stands in for a real layer's defects and for reactions on top of it, so the groups' amounts can add up to more than a real face holds. One further run has a single group. Where a layer was calculated in two cells, and its lone fragment binds more strongly in the wider one than in the narrower, that gain is left out, as is any smaller repulsion."}, "checks_against_measurements": ["This model missed our pass mark against published processes (70% of each outcome right, and temperatures within 50 K, better than guessing their median and 75% in order). So did an earlier version, whose cases guided its changes. It ran at its own doses, on flat faces, and is fitted to no case, but wasn't built blind to any. Growth counted, self-limited or not, at any temperature that the paper tried, unless one foreign solid stayed favoured. The figures are rev-vdW-DF2's. Its new cases are too few for a pass. Of 6 processes that grew the metal, it grew it in 3, but all of those are just old cases with one more dose. In 6 that grew an oxide or a nitride, it grew no metal, but nothing else either. For 7 precursors, its temperatures of decomposition were a mean 219 K from the published ones (42% of the absolute temperature; +162 K with its sign), or 120 K (23%; +40 K) if their carbon can become graphite, against 85 K for guessing their median. Many of the published ones are only upper bounds, and one is disputed. On the old cases, which are no test of the changes, it grew the metal in 19 of the 24 that did (RPBE in 4, and rev-vdW-DF2 in 2 if every adsorbate crowds every other), and wrongly in 3 of the 11 that didn't. It was off by 78 K (16%; +58 K) in 18 lowest reported temperatures of growth, against 47 K for guessing, and by 267 K (50%; +255 K) in 8 of decomposition, or 126 K (24%; +37 K) with graphite, against 86 K. Temperatures outside 50 to 650 °C count as those ends, and without graphite 9 of the 15 precursors didn't decompose below 650 °C. Most of the processes that grew the metal burn the ligands of Ru, Rh or Ir, and none confirms the model's growth from a chloride, or of a silicide or an aluminide.", "Against the tabulated enthalpies of 26 whole reactions of 12 precursors (halides, carbonyls and RuO₄), for each molecule of precursor, the mean absolute error was 1.57 eV (47% of the mean size) in rev-vdW-DF2, 1.59 (47%) in r²SCAN+rVV10, 1.94 (57%) in optB88-vdW and 1.76 (52%) in RPBE. Every one was too far uphill in every method, so the methods' spread doesn't show this error. VASP repeated three of them in all but RPBE, and was a further 0.05 to 0.36 eV uphill (2% to 13% of the error). In rev-vdW-DF2, 93 differences between them of over 0.3 eV (5.1 on average) were 15% off, and 95% had the right sign. So rev-vdW-DF2 missed our pass mark (0.5 eV and 15%). For 3 that burn two precursors' ligands, the mean absolute error was 5.53 eV (8.9% of the mean size) in rev-vdW-DF2, 4.46 (7.1%) in r²SCAN+rVV10, 5.67 (9.1%) in optB88-vdW and 4.88 (7.8%) in RPBE. So rev-vdW-DF2 missed our pass mark (the same).", "Against 15 barriers of small molecules on Ru, Rh, Ir and NiAl, derived from measurements (three are those of functionals that match molecular beams, one of them RPBE), the mean absolute error was 0.41 eV (46% of the mean size) in rev-vdW-DF2, 0.50 (55%) in r²SCAN+rVV10, 0.35 (39%) in optB88-vdW and 0.16 (18%) in RPBE. On average rev-vdW-DF2 put the 7 from the gas 0.56 eV (77%) too low, the 5 splittings on the surface 0.29 eV (31%) too low and the 3 recombinations 0.28 eV (22%) too high. In rev-vdW-DF2, 29 differences between them of over 0.2 eV (0.87 on average) were 58% off, and 86% had the right sign. So rev-vdW-DF2 missed our pass mark (0.2 eV and 25%, with differences under 50% off and 85% right in sign). RPBE met it. Trends between faces are barely tested. No measured case had a halogen, a precursor or a large ligand, or was on Mo or a silicide.", "Against 9 binding energies of H, O and small molecules on Ru, Rh and Ir, derived from measurements, the mean absolute error was 0.33 eV (29% of the mean size) in rev-vdW-DF2, 0.49 (43%) in r²SCAN+rVV10, 0.33 (29%) in optB88-vdW and 0.29 (25%) in RPBE. In rev-vdW-DF2, all of them were too strong. RPBE's error is mostly that of NH₃ and two alkanes, which it binds too weakly or not at all. In rev-vdW-DF2, 7 differences between them of over 0.2 eV (0.61 on average) were 25% off, and 100% had the right sign. So rev-vdW-DF2 missed our pass mark (0.2 eV and 25%, with differences under 50% off and 85% right in sign). Trends between faces are barely tested. No measured case had a halogen, a precursor or a large ligand, or was on Mo or a compound."], "this_network": {"fragments": 60, "steps": {"with a saddle": 74, "with no saddle on their lowest proposed path": 1, "with an estimated top": 2}, "layers": 7}, "how_steps_are_given": "Each functional's list is the reaction energy and the barrier (electronic, in eV), and log10 of the rate constant per second at 200, 300 and 400 °C. All are for the bare face, and count from reactants that lie apart, so crowding changes them. A rate is the constant times each reactant's coverage, and a landing's is for one site at its dose's pressure. The bonds and the prefactor are rev-vdW-DF2's, and the prefactor goes with the electronic barrier at 300 °C. The lists of fastest steps rank only scissions, chosen transfers and desorption, and not additions or most other reverse steps, which may be faster.", "cycle": {"simulation": "rev-vdW-DF2's at 250 °C", "outcome": "self-limited growth, with solid C favoured", "its last cycle's balance for each Ru atom, to two figures, without traces but with side reactions, which an endless supply of gas can make huge": "Ru(dmpd)2(g) + 2.6 H2(g) → Ru(s) + 0.55 Hdmpd(g) + 5 C2H4(g) + 0.15 CH4(g)", "doubt": "For its gases to leave at 250 °C, the model's crowding has to weaken their binding: Hdmpd's by at least 1.1 eV. On a real face they may stay, or react in another way.", "route": "One closed route along that cycle's net flows, for one unit of Ru. Others run beside it, so its net reaction needn't be the balance.", "net": {"reaction": "Ru(dmpd)2(g) + 3 H2(g) → Ru(s) + 7 C2H4(g)", "electronic energy, and free energy at 200, 300 and 400 °C with each gas at 1 bar, in eV": {"rev-vdW-DF2": [2.45, -0.46, -1.09, -1.69], "r²SCAN+rVV10": [2.69, -0.22, -0.84, -1.45], "optB88-vdW": [2.26, -0.64, -1.27, -1.88], "RPBE": [0.75, -2.16, -2.79, -3.39]}, "agreement": "The functionals agree on the sign at 300 °C, where they differ by up to 1.95 eV, or 130% of its mean size.", "by_other_methods": {"about": "Enthalpy at 298 K, partly from measurement. The gases and the solid's free atoms are in each method, in Gaussians, with rev-vdW-DF2's vibrations. The atoms condense by their elements' measured enthalpies of sublimation (CRC Handbook, 2000), and a compound forms from its elements in rev-vdW-DF2. It has no spin–orbit coupling, whose lowering of a heavy atom would put deposition further downhill. No rate or simulation uses it. Against the tabulated enthalpies of 12 reductions of gaseous halides and oxides by H₂, the mean absolute error was 0.46 eV (20% of the mean size) in ωB97M-V, 0.55 (23%) in ωB97M(2) and 0.35 (15%) in CCSD(T). So ωB97M-V missed our pass mark (0.5 eV and 15%). On the 26 reactions by which the slabs' methods were checked, the mean absolute error was 0.72 eV (21% of the mean size) in ωB97M-V, 0.85 (25%) in ωB97M(2) and 0.32 (9.4%) in CCSD(T). On the 3 that burn ligands, the mean absolute error was 1.68 eV (2.7% of the mean size) in ωB97M-V, 1.68 (2.7%) in ωB97M(2) and 0.32 (2.1%) in CCSD(T) (on the 1 that gave a value). No scored case had Rh or Ir.", "enthalpy_at_25_°C_eV": {"CCSD(T)": 2.3, "ωB97M-V": 1.84, "ωB97M(2)": 2.85}}}, "doses": [{"dose": "Ru(dmpd)2", "sum": "Ru(dmpd)2(g) → Ru(s) + 11 H2(g) + 7 C2*", "steps": [{"step": "Ru(dmpd)2(g) → Ru(dmpd)2*", "rev-vdW-DF2": [-4.76, 0.0, 3.7, 3.6, 3.6], "r²SCAN+rVV10": [-5.45, 0.0, 3.7, 3.6, 3.6], "optB88-vdW": [-4.5, 0.0, 3.7, 3.6, 3.6], "RPBE": [-1.31, 0.0, 3.7, 3.6, 3.6]}, {"step": "Ru(dmpd)2* → Ru(CH3C(CH)CHC(CH2)CH3)(dmpd)* + H*", "rev-vdW-DF2": [-1.43, 0.11, 12.8, 12.8, 12.8], "r²SCAN+rVV10": [-1.58, 0.15, 12.4, 12.5, 12.6], "optB88-vdW": [-1.47, 0.13, 12.5, 12.6, 12.7], "RPBE": [-1.51, 0.09, 13.0, 13.0, 13.0], "bonds_at_the_saddle": "C–H 1.39 Å", "log10_prefactor": 13.8}, {"step": "Ru(CH3C(CH)CHC(CH2)CH3)(dmpd)* → Ru(dmpd)* + CH3C(CH)CHC(CH2)CH3*", "rev-vdW-DF2": [-0.47, 1.1, 1.9, 4.0, 5.5], "r²SCAN+rVV10": [-0.51, 1.23, 0.6, 2.9, 4.5], "optB88-vdW": [-0.4, 1.08, 2.2, 4.2, 5.6], "RPBE": [-0.64, 0.8, 5.1, 6.6, 7.7], "bonds_at_the_saddle": "Ru–C 3.05 Å", "log10_prefactor": 13.7}, {"step": "Ru(dmpd)* → Ru* + dmpd*", "rev-vdW-DF2": [-0.26, 0.26, 9.8, 10.3, 10.6], "r²SCAN+rVV10": [-0.3, 0.26, 9.9, 10.3, 10.7], "optB88-vdW": [-0.23, 0.25, 9.9, 10.4, 10.7], "RPBE": [-0.23, 0.39, 8.5, 9.2, 9.7], "bonds_at_the_saddle": "Ru–C 2.69 Å", "log10_prefactor": 12.6}, {"step": "dmpd* → CH3C(CH)CHC(CH2)CH3* + H*", "rev-vdW-DF2": [0.35, 0.79, 6.3, 7.6, 8.5], "r²SCAN+rVV10": [0.31, 0.82, 6.0, 7.3, 8.3], "optB88-vdW": [0.52, 0.83, 5.9, 7.3, 8.2], "RPBE": [0.62, 0.77, 6.6, 7.8, 8.7], "bonds_at_the_saddle": "C–H 1.75 Å", "log10_prefactor": 14.5}, {"step": "CH3C(CH)CHC(CH2)CH3* → CH3C(CH)CHC(CH)CH3* + H*", "times": "2", "rev-vdW-DF2": [-0.36, 0.34, 9.5, 10.1, 10.5], "r²SCAN+rVV10": [-0.39, 0.37, 9.2, 9.8, 10.3], "optB88-vdW": [-0.4, 0.32, 9.7, 10.2, 10.6], "RPBE": [-0.4, 0.32, 9.8, 10.3, 10.7], "bonds_at_the_saddle": "C–H 1.59 Å", "log10_prefactor": 13.1}, {"step": "CH3C(CH)CHC(CH)CH3* → CH3C(C)CHC(CH)CH3* + H*", "times": "2", "rev-vdW-DF2": [-0.78, 0.25, 11.8, 12.1, 12.3], "r²SCAN+rVV10": [-0.95, 0.25, 11.8, 12.1, 12.3], "optB88-vdW": [-0.5, 0.37, 10.5, 11.0, 11.4], "RPBE": [-0.29, 0.34, 10.9, 11.3, 11.6], "bonds_at_the_saddle": "C–H 1.44 Å", "log10_prefactor": 14.3}, {"step": "CH3C(C)CHC(CH)CH3* → CH3C(CH)CHC(C)CH2* + H*", "times": "2", "rev-vdW-DF2": [-0.34, 0.08, 12.6, 12.7, 12.7], "r²SCAN+rVV10": [-0.32, 0.08, 12.6, 12.7, 12.7], "optB88-vdW": [-0.48, 0.12, 12.2, 12.3, 12.4], "RPBE": [-0.63, 0.12, 12.2, 12.3, 12.4], "bonds_at_the_saddle": "C–H 1.42 Å", "log10_prefactor": 13.4}, {"step": "CH3C(CH)CHC(C)CH2* → CH3C(C)CHC(C)CH2* + H*", "times": "2", "rev-vdW-DF2": [-0.95, 0.59, 8.1, 9.0, 9.7], "r²SCAN+rVV10": [-1.08, 0.63, 7.7, 8.7, 9.4], "optB88-vdW": [-0.85, 0.65, 7.5, 8.5, 9.2], "RPBE": [-0.65, 0.65, 7.5, 8.5, 9.2], "bonds_at_the_saddle": "C–H 1.66 Å", "log10_prefactor": 14.2}, {"step": "CH3C(C)CHC(C)CH2* → CH3C(C)CH* + CH2CC*", "times": "2", "rev-vdW-DF2": [0.24, 1.2, 1.1, 3.3, 4.9], "r²SCAN+rVV10": [0.21, 1.31, -0.1, 2.3, 4.0], "optB88-vdW": [0.19, 1.14, 1.6, 3.8, 5.3], "RPBE": [0.02, 1.06, 2.5, 4.5, 5.9], "bonds_at_the_saddle": "C–C 2.06 Å", "log10_prefactor": 13.8}, {"step": "CH3C(C)CH* → CH2C(C)CH* + H*", "times": "2", "rev-vdW-DF2": [0.26, 0.79, 5.4, 6.6, 7.5], "r²SCAN+rVV10": [0.2, 0.78, 5.5, 6.7, 7.6], "optB88-vdW": [0.32, 0.89, 4.4, 5.8, 6.8], "RPBE": [0.4, 0.94, 3.8, 5.3, 6.4], "bonds_at_the_saddle": "C–H 1.50 Å", "log10_prefactor": 13.6}, {"step": "CH2C(C)CH* → CH2C(C)C* + H*", "times": "2", "rev-vdW-DF2": [-0.11, 0.54, 9.0, 9.8, 10.3], "r²SCAN+rVV10": [-0.21, 0.5, 9.4, 10.1, 10.6], "optB88-vdW": [-0.01, 0.66, 7.7, 8.7, 9.4], "RPBE": [0.01, 0.69, 7.4, 8.5, 9.2], "bonds_at_the_saddle": "C–H 1.65 Å", "log10_prefactor": 14.5}, {"step": "CH2C(C)C* → CHC(C)C* + H*", "times": "2", "rev-vdW-DF2": [0.63, 1.08, 3.4, 5.1, 6.3], "r²SCAN+rVV10": [0.61, 1.11, 3.1, 4.9, 6.1], "optB88-vdW": [0.7, 1.19, 2.2, 4.2, 5.5], "RPBE": [0.7, 1.22, 2.0, 4.0, 5.3], "bonds_at_the_saddle": "C–H 1.72 Å", "log10_prefactor": 14.7}, {"step": "CHC(C)C* → CHCC* + C*", "times": "2", "rev-vdW-DF2": [-1.18, 0.61, 7.2, 8.3, 9.1], "r²SCAN+rVV10": [-1.29, 0.68, 6.5, 7.8, 8.6], "optB88-vdW": [-1.16, 0.69, 6.4, 7.6, 8.5], "RPBE": [-1.2, 0.67, 6.6, 7.8, 8.6], "bonds_at_the_saddle": "C–C 1.91 Å", "log10_prefactor": 13.7}, {"step": "CH2CC* → CHCC* + H*", "times": "2", "rev-vdW-DF2": [0.16, 0.85, 5.6, 7.0, 8.0], "r²SCAN+rVV10": [0.1, 0.86, 5.6, 7.0, 8.0], "optB88-vdW": [0.21, 0.94, 4.7, 6.3, 7.4], "RPBE": [0.24, 0.93, 4.9, 6.4, 7.5], "bonds_at_the_saddle": "C–H 1.56 Å", "log10_prefactor": 14.5}, {"step": "CHCC* → C2* + CH*", "times": "4", "rev-vdW-DF2": [-0.59, 1.07, 2.0, 3.9, 5.2], "r²SCAN+rVV10": [-0.72, 1.1, 1.6, 3.6, 5.0], "optB88-vdW": [-0.48, 1.13, 1.3, 3.3, 4.8], "RPBE": [-0.44, 1.18, 0.7, 2.9, 4.4], "bonds_at_the_saddle": "C–C 2.01 Å", "log10_prefactor": 13.3}, {"step": "CH* → C* + H*", "times": "4", "rev-vdW-DF2": [-0.01, 0.87, 5.1, 6.5, 7.5], "r²SCAN+rVV10": [-0.07, 0.88, 5.0, 6.5, 7.5], "optB88-vdW": [0.03, 0.93, 4.4, 6.0, 7.1], "RPBE": [0.01, 0.92, 4.6, 6.1, 7.2], "bonds_at_the_saddle": "C–H 1.57 Å", "log10_prefactor": 14.2}, {"step": "2 C* → C2*", "times": "3", "rev-vdW-DF2": [-0.15, 1.61, -4.4, -1.4, 0.7], "r²SCAN+rVV10": [-0.09, 1.7, -5.4, -2.3, 0.0], "optB88-vdW": [-0.25, 1.46, -2.9, -0.1, 1.8], "RPBE": [-0.17, 1.54, -3.7, -0.8, 1.2], "bonds_at_the_saddle": "C–C 2.25 Å", "log10_prefactor": 12.7}, {"step": "2 H* → H2*, with no saddle by assumption", "times": "11", "note": "Many starts of H2* fell apart as they relaxed on the learned potential PET-MAD, so the simulation lets it split and rejoin with no saddle, beside any path that has one. DFT didn't test that.", "reaction_energy_eV": {"rev-vdW-DF2": 0.68, "r²SCAN+rVV10": 0.75, "optB88-vdW": 0.67, "RPBE": 0.64}}, {"step": "H2* → H2(g)", "times": "11", "rev-vdW-DF2": [0.61, 0.61, 7.9, 9.0, 9.7], "r²SCAN+rVV10": [0.76, 0.76, 6.3, 7.6, 8.5], "optB88-vdW": [0.55, 0.55, 8.5, 9.5, 10.1], "RPBE": [0.41, 0.41, 10.0, 10.7, 11.1], "log10_prefactor": 14.3}, {"step": "Ru* → Ru(s)", "reaction_energy_eV": {"rev-vdW-DF2": -0.42, "r²SCAN+rVV10": -0.42, "optB88-vdW": -0.39, "RPBE": -0.36}}]}, {"dose": "H2", "sum": "14 H2(g) + 7 C2* → 7 C2H4(g)", "steps": [{"step": "H2(g) → H2*", "times": "14", "rev-vdW-DF2": [-0.61, 0.0, 5.8, 5.7, 5.7], "r²SCAN+rVV10": [-0.76, 0.0, 5.8, 5.7, 5.7], "optB88-vdW": [-0.55, 0.0, 5.8, 5.7, 5.7], "RPBE": [-0.41, 0.0, 5.8, 5.7, 5.7]}, {"step": "H2* → 2 H*, with no saddle by assumption", "times": "14", "note": "Many starts of H2* fell apart as they relaxed on the learned potential PET-MAD, so the simulation lets it split and rejoin with no saddle, beside any path that has one. DFT didn't test that.", "reaction_energy_eV": {"rev-vdW-DF2": -0.68, "r²SCAN+rVV10": -0.75, "optB88-vdW": -0.67, "RPBE": -0.64}}, {"step": "C2* + H* → CHC*", "times": "7", "rev-vdW-DF2": [0.01, 0.75, 5.2, 6.5, 7.5], "r²SCAN+rVV10": [0.11, 0.81, 4.5, 6.0, 7.1], "optB88-vdW": [-0.04, 0.78, 4.9, 6.3, 7.3], "RPBE": [-0.05, 0.76, 5.0, 6.4, 7.5], "bonds_at_the_saddle": "C–H 1.53 Å", "log10_prefactor": 13.1}, {"step": "CHC* + H* → C2H2*", "times": "7", "rev-vdW-DF2": [0.53, 0.68, 5.9, 7.1, 8.0], "r²SCAN+rVV10": [0.57, 0.72, 5.4, 6.8, 7.7], "optB88-vdW": [0.54, 0.7, 5.6, 6.9, 7.8], "RPBE": [0.55, 0.7, 5.6, 6.9, 7.9], "bonds_at_the_saddle": "C–H 1.55 Å", "log10_prefactor": 13.1}, {"step": "C2H2* + H* → CH2CH*", "times": "7", "rev-vdW-DF2": [0.61, 0.93, 2.5, 4.3, 5.6], "r²SCAN+rVV10": [0.67, 1.04, 1.4, 3.4, 4.8], "optB88-vdW": [0.6, 0.9, 2.8, 4.6, 5.8], "RPBE": [0.6, 0.93, 2.5, 4.3, 5.6], "bonds_at_the_saddle": "C–H 1.41 Å", "log10_prefactor": 12.5}, {"step": "CH2CH* + H* → C2H4*", "times": "7", "rev-vdW-DF2": [0.07, 0.59, 6.1, 7.4, 8.4], "r²SCAN+rVV10": [0.17, 0.7, 4.9, 6.4, 7.5], "optB88-vdW": [-0.12, 0.42, 7.8, 8.9, 9.6], "RPBE": [-0.31, 0.23, 9.8, 10.5, 11.0], "bonds_at_the_saddle": "C–H 1.68 Å", "log10_prefactor": 12.6}, {"step": "C2H4* → C2H4(g)", "times": "7", "rev-vdW-DF2": [1.78, 1.78, -2.2, 1.0, 3.3], "r²SCAN+rVV10": [2.03, 2.03, -4.8, -1.2, 1.4], "optB88-vdW": [1.71, 1.71, -1.4, 1.7, 3.8], "RPBE": [1.1, 1.1, 5.1, 7.0, 8.4], "log10_prefactor": 16.7}]}]}, "competing_reactions": {"fastest_steps_of_each_reactant_and_ligand": {"Ru(dmpd)2*": [{"step": "Ru(dmpd)2* → Ru(CH3C(CH)CHC(CH2)CH3)(dmpd)* + H*", "values": "as above"}, {"step": "Ru(dmpd)2* → Ru(dmpd)* + dmpd*", "note": "Its top is the highest of several saddles.", "rev-vdW-DF2": [-2.25, 0.26, 10.1, 10.5, 10.7], "r²SCAN+rVV10": [-2.39, 0.33, 9.4, 9.9, 10.2], "optB88-vdW": [-2.39, 0.22, 10.5, 10.8, 11.0], "RPBE": [-2.77, 0.17, 11.0, 11.2, 11.4], "bonds_at_the_saddle": "Ru–C 2.20 Å", "log10_prefactor": 12.7}, {"step": "Ru(dmpd)2* → Ru(CH3C(CH2)CHC(CH2)CH2)(dmpd)* + H*", "rev-vdW-DF2": [-1.42, 0.75, 5.8, 7.0, 7.8], "r²SCAN+rVV10": [-1.6, 0.79, 5.4, 6.6, 7.5], "optB88-vdW": [-1.44, 0.78, 5.5, 6.7, 7.6], "RPBE": [-1.55, 0.64, 7.0, 7.9, 8.6], "bonds_at_the_saddle": "C–H 1.44 Å", "log10_prefactor": 13.6}, {"step": "Ru(dmpd)2* → Ru(dmpd)2(g)", "rev-vdW-DF2": [4.76, 4.76, -34.1, -25.0, -18.6], "r²SCAN+rVV10": [5.45, 5.45, -41.4, -31.0, -23.8], "optB88-vdW": [4.5, 4.5, -31.3, -22.7, -16.7], "RPBE": [1.31, 1.31, 2.7, 5.4, 7.2], "log10_prefactor": 16.9}], "H2*": [{"step": "H2* → 2 H*, with no saddle by assumption", "values": "as above"}, {"step": "H2* → 2 H*", "rev-vdW-DF2": [-0.68, 0.11, 12.3, 12.5, 12.6], "r²SCAN+rVV10": [-0.75, 0.07, 12.7, 12.8, 12.8], "optB88-vdW": [-0.67, 0.12, 12.1, 12.3, 12.4], "RPBE": [-0.64, 0.13, 12.1, 12.2, 12.4], "bonds_at_the_saddle": "H–H 1.23 Å", "log10_prefactor": 13.4}, {"step": "H2* → H2(g)", "values": "as above"}], "dmpd*": [{"step": "dmpd* → CH3C(CH)CHC(CH2)CH3* + H*", "values": "as above"}, {"step": "dmpd* → CH3C(CH2)CHC(CH2)CH2* + H*", "rev-vdW-DF2": [-0.07, 0.77, 6.0, 7.2, 8.1], "r²SCAN+rVV10": [-0.17, 0.78, 5.9, 7.1, 8.0], "optB88-vdW": [0.03, 0.84, 5.2, 6.5, 7.5], "RPBE": [0.08, 0.9, 4.6, 6.0, 7.1], "log10_prefactor": 13.9}]}, "the_precursor_alone": {"about": "One dose and purge of the precursor on the clean face at 400 °C, in rev-vdW-DF2's simulation.", "gases_given_off_less_taken_up_per_nm2": {"H2(g)": 14, "Ru(dmpd)2(g)": -1.4, "Hdmpd(g)": 0.16}, "left_on_each_nm2": {"C2*": 8.9}, "one_of_its_routes": "Ru(dmpd)2(g) → Ru(s) + 11 H2(g) + 7 C2*", "steps": [{"step": "Ru(dmpd)2(g) → Ru(dmpd)2*", "values": "as above"}, {"step": "Ru(dmpd)2* → Ru(CH3C(CH)CHC(CH2)CH3)(dmpd)* + H*", "values": "as above"}, {"step": "Ru(CH3C(CH)CHC(CH2)CH3)(dmpd)* → Ru(dmpd)* + CH3C(CH)CHC(CH2)CH3*", "values": "as above"}, {"step": "Ru(dmpd)* → Ru* + dmpd*", "values": "as above"}, {"step": "dmpd* → CH3C(CH)CHC(CH2)CH3* + H*", "values": "as above"}, {"step": "CH3C(CH)CHC(CH2)CH3* → CH3C(CH)CHC(CH)CH3* + H*", "times": "2", "values": "as above"}, {"step": "CH3C(CH)CHC(CH)CH3* → CH3C(C)CHC(CH)CH3* + H*", "times": "2", "values": "as above"}, {"step": "CH3C(C)CHC(CH)CH3* → CH3C(CH)CHC(C)CH2* + H*", "times": "2", "values": "as above"}, {"step": "CH3C(CH)CHC(C)CH2* → CH3C(C)CHC(C)CH2* + H*", "times": "2", "values": "as above"}, {"step": "CH3C(C)CHC(C)CH2* → CH3C(C)CH* + CH2CC*", "times": "2", "values": "as above"}, {"step": "CH3C(C)CH* → CH2C(C)CH* + H*", "times": "2", "values": "as above"}, {"step": "CH2C(C)CH* → CH2C(C)C* + H*", "times": "2", "values": "as above"}, {"step": "CH2C(C)C* → CHC(C)C* + H*", "times": "2", "values": "as above"}, {"step": "CHC(C)C* → CHCC* + C*", "times": "2", "values": "as above"}, {"step": "CH2CC* → CHCC* + H*", "times": "2", "values": "as above"}, {"step": "CHCC* → C2* + CH*", "times": "4", "values": "as above"}, {"step": "CH* → C* + H*", "times": "4", "values": "as above"}, {"step": "2 C* → C2*", "times": "3", "values": "as above"}, {"step": "2 H* → H2*, with no saddle by assumption", "times": "11", "values": "as above"}, {"step": "H2* → H2(g)", "times": "11", "values": "as above"}, {"step": "Ru* → Ru(s)", "values": "as above"}]}, "by_thermodynamics": {"about": "Each reactant's most favourable overall reaction by itself or with the film, whatever its rate, among the calculated solids and this network's gases, by rev-vdW-DF2's free energy at 300 °C.", "Ru(dmpd)2": {"reaction": "Ru(dmpd)2(g) → Ru(s) + 17/2 C(s) + 11/2 CH4(g)", "electronic energy, and free energy at 200, 300 and 400 °C with each gas at 1 bar, in eV": {"rev-vdW-DF2": [-5.66, -8.75, -9.32, -9.88], "r²SCAN+rVV10": [-5.77, -8.85, -9.43, -9.98], "optB88-vdW": [-5.76, -8.85, -9.42, -9.97], "RPBE": [-5.35, -8.43, -9.01, -9.56]}, "agreement": "The functionals agree on the sign at 300 °C, where they differ by up to 0.42 eV, or 5% of its mean size."}, "H2": "none"}, "decomposition_in_the_gas": {"method": "Single points in Gaussian bases in our DFT code, on PBE0-D3(BJ) structures, for the single steps that a search with the learned potential OrbMol-v2 found likeliest. Saddles have transition-state theory's rates, and bonds that break without one a ceiling, from rejoining at every collision. The rates are for 10 Pa of the vapour in 100 Pa of N2, and are forward ones alone, so less is lost where the products rejoin. Surfaces, chains and routes of several steps aren't counted, and can be far faster. Against 5 measured rates of silanes' and aluminium alkyls' eliminations at high pressure, the rates were off by a mean factor of 18.1 in ωB97M-V, 19.8 in PBE0-D3(BJ) and 86.0 in r²SCAN-D4. As free-energy barriers, in ωB97M-V, 8 differences between them of over 0.2 eV (0.68 on average) were 29% off, and 100% had the right sign. So ωB97M-V missed our pass mark (tenfold, with differences under 50% off and 85% right in sign). No transition metal's rate was checked, nor the slowing at low pressure. These rates aren't in the simulation.", "Ru(dmpd)2": {"fastest_at_400_°C": "Ru(dmpd)2 → Ru(CH3C(CH2)CHC(CH2)CH2) + Hdmpd", "log10 of a ceiling on the calculated channels' forward rate per second at 200, 300 and 400 °C": {"ωB97M-V": [-21.6, -14.0, -8.7], "PBE0-D3(BJ)": [-21.3, -13.8, -8.5], "r²SCAN-D4": [-21.9, -14.2, -8.9], "ωB97M(2)": [-26.0, -18.2, -12.5], "CCSD(T)": [-24.2, -16.2, -10.5]}}, "H2": {"fastest_at_400_°C": "H2 → 2 H", "log10 of a ceiling on the calculated channels' forward rate per second at 200, 300 and 400 °C": {"ωB97M-V": [-39.8, -31.6, -25.8], "PBE0-D3(BJ)": [-38.0, -30.1, -24.5], "r²SCAN-D4": [-39.4, -31.3, -25.6], "ωB97M(2)": [-39.8, -31.6, -25.8], "CCSD(T)": [-40.2, -31.9, -26.1]}}}}, "simulated_growth": {"about": "Simulated every 25 °C. Growth is the metal's atoms a nm² in the last cycle, and counts from 0.15. It's unlimited, as in chemical vapour deposition, if it's over 30 or if a dose of the precursor by itself still deposits over a quarter as much after 200 to 1,900 s of it, on the shared steps, which lack any traps or routes that this cycle's add. That deposit may then still be changing, by tenfold or more. What one reactant deposits otherwise is named at about that share, and etching is a net loss of the metal. Such rates assume an endless supply of gas. Self-limited growth needn't be saturated, since the cycle may clear the residues that stop a reactant by itself. A window is where growth is self-limited, the metal's share of the deposit is within 9 at.% of the film's, the precursor doesn't go on depositing with its residues, and no foreign solid is named. One is named only if it's favoured at the end of every dose (in unlimited growth, of the precursor's), among the elements and the incomplete set of compounds, nearly all binary, that were calculated. The face also has to hold over one atom a nm² of each of its foreign elements, even if only in whole ligands, so a solid may be favoured within a window too. Of several, the one that gains most for each of its atoms is named, though another may be more stable. Wherever growth passed those tests as self-limited, up to five cycles were also run with the precursor's dose 100 times as long, and likewise with that of any co-reactant with Al or Zn. The precursor's part of a deposit is its metal, and that co-reactant's is all the rest. Unless that part was then under 4.5 atoms a nm², or under 7.5 times the usual growth, whole runs followed with the dose 10 and 100 times as long, and one that swings gives its mean. A rise from one length to the next is steep if each usual dose's length adds over 0.15 atoms a nm², and over a quarter of the usual growth. Growth doesn't count as self-limited where that part passes 45 atoms a nm² (80 for the precursor on a metal, with a co-reactant of Si or B, or with one of Al or Zn where the precursor alone deposits under 0.15) with or after a steep rise, even if it then levels off. Where the hundredfold dose gave under 45, but over 13.5 and over 22.5 times the usual growth, a dose 1,000 times as long was run too, which counts only if its own rise is steep. All those runs start from the clean face, which a longer dose can poison sooner, so a rise can be missed. The amounts are given up to 400 °C, and not for the further runs. All four functionals put every checked deposition from a halide, a carbonyl or RuO4 too far uphill, by about half of its enthalpy's mean size, so a lack of growth, or etching, may be false even where they agree.", "doubt": "In the model all sites are alike, and each fragment and top has the best place that was found, so on this face every site can act as the step's edge, and the terraces have no paths of their own. As the precursor lands, a ligand already lets go of much of its hold on the metal, so its binding includes that, and its first barriers aren't those of the whole molecule. Whether a search finds such a form is partly chance, and can make similar precursors' binding differ by over 2 eV. The precursor's carbon has no sink in the model's main runs, so any that stays shuts the face, and limits the growth by assumption. A lack of deposition by the precursor alone, or a window's upper end, is therefore no sign that it's stable. In the other limit, if its carbon can also become graphite with no barrier, which may be too easy, the precursor alone first goes on depositing at 175 °C in rev-vdW-DF2. Only bare C atoms and chains become graphite, so any other fragments can jam the face, and delay that by over 100 K. ", "rev-vdW-DF2": {"outcomes": {"50 °C": "no growth of Ru, with solid C favoured", "75 to 125 °C": "no growth of Ru", "150 to 200 °C": "no growth of Ru, with solid C favoured", "225 to 275 °C": "self-limited growth, with solid C favoured", "300 to 650 °C": "no growth of Ru, with solid C favoured"}, "°C": [100, 150, 200, 250, 300, 350, 400], "Ru in a cycle": [0, 0, 0.11, 0.18, 0.13, 0.09, 0.072], "Ru from the precursor alone, with no sink for its carbon": [0.0058, 0, 0, 0, 0, 0, 0], "Ru from the precursor alone, if its residues can form solids, and its carbon graphite, with no barrier": [0.0087, 0, 6.5, 6.1, 17, 140, 960], "C left in broken ligands by its first dose": [10, 17, 17, 17, 18, 18, 18], "at_200_°C_where_the_cycles_give_no_growth": {"left_on_each_nm2": {"C2*": 5.4, "CHCC*": 1.6, "C*": 0.15, "H*": 0.13}, "most_limiting_step": "CHCC* → C2* + CH*, in the dose and purge of Ru(dmpd)2. Its barrier on the bare face is 1.07 eV. Made ten times faster both ways, it raises the growth a few cycles later from 0.11 to 0.21, the most of 31 tried that pile up no residue. Over the last 20 of 200 more cycles the mean growth is 0.21 with that haste, and 0.11 without."}}, "r²SCAN+rVV10": {"outcomes": {"50 to 200 °C": "no growth of Ru", "225 °C": "no growth of Ru, with solid C favoured", "250 to 425 °C": "self-limited growth, with solid C favoured", "450 to 650 °C": "no growth of Ru, with solid C favoured"}, "°C": [100, 150, 200, 250, 300, 350, 400], "Ru in a cycle": [0.013, 0, 0.029, 0.2, 0.23, 0.2, 0.17], "Ru from the precursor alone, with no sink for its carbon": [0.016, 0, 0, 0, 0, 0, 0], "Ru from the precursor alone, if its residues can form solids, and its carbon graphite, with no barrier": [0.012, 0, 0.099, 5.6, 7.2, 28, 200], "C left in broken ligands by its first dose": [8.2, 12, 18, 18, 18, 18, 18], "at_225_°C_where_the_cycles_give_no_growth": {"left_on_each_nm2": {"C2*": 4.8, "H*": 1.8, "CHCC*": 1.7, "CH2C(C)CCCH*": 0.28}, "most_limiting_step": "CHCC* → C2* + CH*, in the dose and purge of H2. Its barrier on the bare face is 1.10 eV. Made ten times faster both ways, it raises the growth a few cycles later from 0.11 to 0.23, the most of 29 tried that pile up no residue. Over the last 20 of 200 more cycles the mean growth is 0.23 with that haste, and 0.11 without."}}, "optB88-vdW": {"outcomes": {"50 °C": "self-limited growth", "75 to 150 °C": "no growth of Ru", "175 to 200 °C": "no growth of Ru, with solid C favoured", "225 to 450 °C": "self-limited growth, with solid C favoured", "475 to 625 °C": "no growth of Ru, with solid C favoured", "650 °C": "self-limited growth, with solid C favoured"}, "°C": [100, 150, 200, 250, 300, 350, 400], "Ru in a cycle": [0, 0, 0.074, 0.35, 0.31, 0.26, 0.21], "Ru from the precursor alone, with no sink for its carbon": [0, 0, 0, 0, 0, 0, 0], "Ru from the precursor alone, if its residues can form solids, and its carbon graphite, with no barrier": [0, 0.014, 6.3, 4.8, 8.6, 65, 480], "still_changing_in_the_last_cycle": "50 to 75 °C", "earlier_cycles_that_did_grow_where_the_last_doesn't,_if_ten_or_more": {"75 °C": 29}, "C left in broken ligands by its first dose": [17, 18, 18, 18, 18, 18, 18]}, "RPBE": {"outcomes": {"50 to 150 °C": "no growth of Ru", "175 to 650 °C": "no growth of Ru, with solid C favoured"}, "°C": [100, 150, 200, 250, 300, 350, 400], "Ru in a cycle": [0.008, 0, 0.083, 0.086, 0.073, 0.044, 0.029], "Ru from the precursor alone, with no sink for its carbon": [0, 0, 0, 0, 0, 0, 0], "Ru from the precursor alone, if its residues can form solids, and its carbon graphite, with no barrier": [0, 0, 0.61, 1.7, 8.5, 390, 1000], "still_changing_in_the_last_cycle": "50 and 100 °C", "C left in broken ligands by its first dose": [18, 18, 17, 17, 17, 16, 13], "at_400_°C_where_the_cycles_give_no_growth": {"left_on_each_nm2": {"C2*": 5.7, "Ru*": 0.073}, "most_limiting_step": "CH2CH* + H* → C2H4*, in the dose and purge of H2. Its barrier on the bare face is 0.23 eV. Made ten times faster both ways, it raises the growth a few cycles later from 0.029 to 0.14, the most of 22 tried that pile up no residue. Over the last 20 of 200 more cycles the mean growth is 0.14 with that haste, and 0.029 without."}}, "rev-vdW-DF2, if every adsorbate crowds every other": {"50 °C": "self-limited growth, with solid C favoured", "75 to 650 °C": "no growth of Ru, with solid C favoured"}}, "one_simulated_cycle": {"about": "Cycle 5 of rev-vdW-DF2's simulation at 250 °C, on each nm². Only the largest amounts are given.", "doses": [{"dose": "Ru(dmpd)2", "gases_given_off_less_taken_up": {"H2(g)": 1.4, "Ru(dmpd)2(g)": -0.18, "Hdmpd(g)": 0.1}, "left_after_its_purge": {"C2*": 8.5, "CHCC*": 0.1, "C*": 0.082}}, {"dose": "H2", "gases_given_off_less_taken_up": {"H2(g)": -1.9, "C2H4(g)": 0.93, "CH4(g)": 0.028}, "left_after_its_purge": {"C2*": 7.7, "C*": 0.076}}]}, "simulated_window_up_to_400_°C": {"rev-vdW-DF2": "none", "r²SCAN+rVV10": "none", "optB88-vdW": "50 °C", "RPBE": "none", "agreement": "The functionals disagree on whether there is one.", "rev-vdW-DF2, if every adsorbate crowds every other": "none", "what the precursor's own deposition leaves of each window if its carbon can also become graphite with no barrier": {"optB88-vdW": "50 °C"}, "self-limited growth, without the window's other conditions": {"rev-vdW-DF2": "225 to 275 °C", "r²SCAN+rVV10": "250 to 400 °C", "optB88-vdW": "50 and 225 to 400 °C", "RPBE": "none"}}}